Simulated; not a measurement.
{"formula": "TiVO3", "space_group": "P1", "property": "electric field gradients and quadrupole couplings", "method": {"name": "r²SCAN+U (U = 1.4 eV on Ti and 1 eV on V)", "program": "dft", "known_error": "In our tests on 74 crystals, none a known magnet or with a U, 83 quadrupole couplings lay typically 10% from the measured ones, but small ones can be far off, and in four salts with nearly degenerate d orbitals Fe's Mössbauer splittings were mostly 1.6 to 3 times too large."}, "notes": ["The gradients are for atoms at rest. Vzz is the tensor's principal value of largest size. A coupling is the size of eQVzz/h, for the isotope's tabulated quadrupole moment Q (Stone, IAEA, INDC(NDS)-0833, 2021). A site's number counts its element's sites in the structure's order.", "The gradients are those of the magnetic state, whose order, uneven filling of the orbitals or slight distortion can give a site a gradient or an asymmetry that the structure's symmetry forbids. Where it makes a site's atoms differ, the largest is given. An NQR line leaves out the hyperfine field of that order, which would split it.", "The remaining notes are on the crystal's structure and ground state.", "In our tests on oxides, the gap in r²SCAN with a U missed measured ones by 0.5 eV on average, and was about as often too wide as too narrow.", "r²SCAN+U can choose the wrong magnetic order, or give one to a crystal that really has none."], "caution": "The crystal's structure or ground state is in some doubt; see the notes after the results.", "values": {"sites": {"Ti1": {"Vzz_1e21_V_per_m2": 2.49, "asymmetry": 0.71, "isotope": "49Ti", "quadrupole_coupling_size_MHz": 14.9, "highest_NQR_line_MHz": 3.02}, "Ti2": {"Vzz_1e21_V_per_m2": 3.41, "asymmetry": 0.25, "isotope": "49Ti", "quadrupole_coupling_size_MHz": 20.4, "highest_NQR_line_MHz": 4.34}, "Ti3": {"Vzz_1e21_V_per_m2": -4.02, "asymmetry": 0.13, "isotope": "49Ti", "quadrupole_coupling_size_MHz": 24.0, "highest_NQR_line_MHz": 5.14}, "Ti4": {"Vzz_1e21_V_per_m2": 2.97, "asymmetry": 0.42, "isotope": "49Ti", "quadrupole_coupling_size_MHz": 17.7, "highest_NQR_line_MHz": 3.73}, "V1": {"Vzz_1e21_V_per_m2": -1.63, "asymmetry": 0.6, "Vzz_axis": "towards a neighbouring O", "isotope": "51V", "quadrupole_coupling_size_MHz": 2.05, "highest_NQR_line_MHz": 0.423}, "V2": {"Vzz_1e21_V_per_m2": -2.09, "asymmetry": 0.57, "Vzz_axis": "towards a neighbouring O", "isotope": "51V", "quadrupole_coupling_size_MHz": 2.63, "highest_NQR_line_MHz": 0.545}, "V3": {"Vzz_1e21_V_per_m2": -1.09, "asymmetry": 0.69, "Vzz_axis": "towards a neighbouring O", "isotope": "51V", "quadrupole_coupling_size_MHz": 1.37, "highest_NQR_line_MHz": 0.279}, "V4": {"Vzz_1e21_V_per_m2": -2.45, "asymmetry": 0.32, "Vzz_axis": "towards a neighbouring O", "isotope": "51V", "quadrupole_coupling_size_MHz": 3.09, "highest_NQR_line_MHz": 0.655}, "O1": {"Vzz_1e21_V_per_m2": -2.85, "asymmetry": 0.19, "isotope": "17O", "quadrupole_coupling_size_MHz": 1.76, "highest_NQR_line_MHz": 0.526}, "O2": {"Vzz_1e21_V_per_m2": -3.62, "asymmetry": 0.29, "isotope": "17O", "quadrupole_coupling_size_MHz": 2.24, "highest_NQR_line_MHz": 0.662}, "O3": {"Vzz_1e21_V_per_m2": -2.28, "asymmetry": 0.4, "isotope": "17O", "quadrupole_coupling_size_MHz": 1.41, "highest_NQR_line_MHz": 0.411}, "O4": {"Vzz_1e21_V_per_m2": -3.1, "asymmetry": 0.31, "isotope": "17O", "quadrupole_coupling_size_MHz": 1.92, "highest_NQR_line_MHz": 0.566}, "O5": {"Vzz_1e21_V_per_m2": -2.17, "asymmetry": 0.43, "isotope": "17O", "quadrupole_coupling_size_MHz": 1.34, "highest_NQR_line_MHz": 0.39}, "O6": {"Vzz_1e21_V_per_m2": -2.78, "asymmetry": 0.31, "isotope": "17O", "quadrupole_coupling_size_MHz": 1.72, "highest_NQR_line_MHz": 0.506}, "O7": {"Vzz_1e21_V_per_m2": -2.51, "asymmetry": 0.25, "isotope": "17O", "quadrupole_coupling_size_MHz": 1.56, "highest_NQR_line_MHz": 0.461}, "O8": {"Vzz_1e21_V_per_m2": -2.85, "asymmetry": 0.66, "isotope": "17O", "quadrupole_coupling_size_MHz": 1.77, "highest_NQR_line_MHz": 0.494}, "O9": {"Vzz_1e21_V_per_m2": -3.05, "asymmetry": 0.03, "isotope": "17O", "quadrupole_coupling_size_MHz": 1.89, "highest_NQR_line_MHz": 0.566}, "O10": {"Vzz_1e21_V_per_m2": -2.51, "asymmetry": 0.21, "isotope": "17O", "quadrupole_coupling_size_MHz": 1.55, "highest_NQR_line_MHz": 0.461}, "O11": {"Vzz_1e21_V_per_m2": -3.28, "asymmetry": 0.16, "isotope": "17O", "quadrupole_coupling_size_MHz": 2.03, "highest_NQR_line_MHz": 0.605}, "O12": {"Vzz_1e21_V_per_m2": -3.38, "asymmetry": 0.29, "isotope": "17O", "quadrupole_coupling_size_MHz": 2.09, "highest_NQR_line_MHz": 0.617}}}, "structure": {"cell": {"a": 5.063, "b": 5.511, "c": 7.532, "alpha": 83.23, "beta": 90.14, "gamma": 90.21}, "sites": [["Ti", "1a", 0, 0, 0], ["Ti", "1a", -0.0011, 0.4157, 0.706], ["Ti", "1a", 0.4902, 0.5313, 0.4903], ["Ti", "1a", 0.982, 0.3983, 0.2033], ["V", "1a", 0.4932, 0.907, 0.1939], ["V", "1a", 0.4991, 0.911, 0.6928], ["V", "1a", 0.4959, 0.5231, -0.002], ["V", "1a", 0.9957, 0.0235, 0.5023], ["O", "1a", 0.1357, 0.3682, 0.941], ["O", "1a", 0.1428, 0.0708, 0.2424], ["O", "1a", 0.1863, 0.7009, 0.5995], ["O", "1a", 0.305, 0.2378, 0.5961], ["O", "1a", 0.3255, 0.8765, 0.9416], ["O", "1a", 0.3272, 0.5518, 0.2559], ["O", "1a", 0.65, 0.8569, 0.4433], ["O", "1a", 0.6662, 0.5571, 0.7426], ["O", "1a", 0.7009, 0.2146, 0.0995], ["O", "1a", 0.8179, 0.71, 0.0977], ["O", "1a", 0.8299, 0.3737, 0.4414], ["O", "1a", 0.8573, 0.0681, 0.7612]], "relaxed_in": "r²SCAN+U (U = 1.4 eV on Ti and 1 eV on V)", "starting_structure": "a calculated one from the Materials Project"}, "ground_state": {"method": "r²SCAN+U", "program": "dft", "energy_above_hull_meV_per_atom": 29, "magnetic_order": "ferrimagnetic"}, "notes_on_the_results": {"notes": ["By Löwdin's projections, V1's d orbitals hold 3.52 electrons, and dxy + dx²−y² − (dxz + dyz)/2 − dz² is 0.00, with z along the axis of Vzz; V2's d orbitals hold 3.52 electrons, and dxy + dx²−y² − (dxz + dyz)/2 − dz² is −0.04, with z along the axis of Vzz; V4's d orbitals hold 3.51 electrons, and dxy + dx²−y² − (dxz + dyz)/2 − dz² is −0.12, with z along the axis of Vzz. These counts move charge from anions to cations, so they compare only between sites with like neighbours, and to about 0.03 electron. A positive imbalance makes Vzz more positive, but uneven p orbitals, which aren't counted, often outweigh it.", "The remaining notes are on the crystal's structure and ground state.", "The crystal lies 29 meV per atom above another structure of this formula, one from the Materials Project in space group R-3.", "Its opposed V moments are equal, as in an antiferromagnet, and it counts as ferrimagnetic only because no symmetry relates their sites.", "The electrons with a U may settle in several states, and this is the lowest that a search found in this cell."]}, "run_times": {"this_property": ["r²SCAN+U single point with electric field gradients (20 atoms, 192 k-points, spin-polarised): 92 s on 16 vCPUs (AMD EPYC).", "r²SCAN+U single point (20 atoms, 192 k-points, spin-polarised): 98 s on 16 vCPUs (AMD EPYC).", "Together these used 51 vCPU-minutes."]}}